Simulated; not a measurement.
{"material": "amorphous Al₇₇Si₁₃Ca₁₀ oxide", "family": "silicate glasses and oxynitrides", "design": {"base": "Al", "second": "Si", "second_percent": 13, "third": "Ca", "third_percent": 10, "fourth": null, "fourth_percent": 0, "nitrogen": 0}, "nominal_atomic_percent": {"Al": 30.62, "Ca": 3.98, "O": 60.24, "Si": 5.17}, "method": "One cell of this glass, which learned potentials quenched from the melt and DFT then relaxed. One cell's values scatter about the glass's. Springs kept the hot anions from pairing. So fast a quench leaves more disorder than a real glass has, and the composition may really crystallise or unmix. VASP then calculated the cells in r²SCAN+rVV10 at one k-point, without spin. A cell counts as relaxed if no force is over 0.15 eV/Å. A learned potential proposes how the ions follow a strain or a field, and directions in which it slides are pinned. That can leave one cell's modulus a fifth too high. The moduli are Voigt's averages, an upper bound. Neighbours are counted within 1.32 times the cation's usual distance to its three nearest anions, and their means are over the cations. The mean bond length averages each kind of bond's median. The formation energy is from the elements' crystals and molecules, whose runs had their own cutoff and k-meshes, with no correction. The electrons' responses are plain r²SCAN's. The spectrum is of independent electrons on a finer mesh, with the empty bands raised by HSE06's shift. Tauc's line is fitted where α is 30,000 to 200,000 per cm, and no gap is given where it ends well below the cells' lowest transitions. The index is at 633 nm, from ε∞ in a finite field, with that spectrum's dispersion.", "check_against_measurements": {"summary": "Against measurements on dense films and bulk glasses of oxides and oxynitrides, this method's mean error, and its root-mean-square error in a change, were: density 1% low and 5% (45 cases); Young's modulus 18% low and 21% (29 cases); index 1% high and 3% (34 cases); dielectric constant κ 3% low and 37% (76 cases); Tauc gap 13% low and 23% (31 cases, and 1 with no value). Over amorphous materials of all sorts, they were 1% high and 2% for 50 bond lengths, and 1% high and 13% for 53 coordination numbers. No formation energy or thermal conductivity was compared.", "properties": {"density": {"bar": "met", "least_change_taken_as_resolved": "12%"}, "Young's modulus": {"bar": "missed, with an error in a change of 21% (23% among films), against a bar of 11% and 64% for predicting no change", "least_change_taken_as_resolved": "26%"}, "refractive index": {"bar": "missed, with an error in a change of 4.1% among films, against a bar of 3.5% and 19% for predicting no change", "least_change_taken_as_resolved": "7%"}, "dielectric constant κ": {"bar": "missed, with an error in a change of 37% (45% among films), against a bar of 15% and 90% for predicting no change", "least_change_taken_as_resolved": "45%"}, "Tauc gap": {"bar": "missed, with an error in a change of 23%, against a bar of 9% and 39% for predicting no change", "least_change_taken_as_resolved": "26%"}, "mean bond length": {"bar": "missed, with an error in a change of 2.7% among films, against a bar of 2% and 22% for predicting no change", "least_change_taken_as_resolved": "4%"}, "mean coordination number": {"bar": "missed, with an error in a change of 13% (15% among films), against a bar of 10% and 69% for predicting no change", "least_change_taken_as_resolved": "17%"}}}, "atoms_in_the_cell": {"Al": 30, "Ca": 4, "O": 59, "Si": 5}, "density_g_per_cm3": 2.852, "youngs_modulus_gpa": 106.905, "mean_coordination": 4.436, "mean_bond_length_angstrom": 1.843, "formation_energy_ev_per_atom": -3.174, "static_dielectric_constant": 7.786, "refractive_index": 1.629, "tauc_gap_ev": 5.585, "bulk_modulus_gpa": 93.641, "shear_modulus_gpa": 40.812, "electronic_dielectric_constant": 2.613, "hse06_gap_between_levels_at_gamma_ev": 5.23, "failures": [], "structure_from_the_learned_potential": {"cubic_cell_side_angstrom": 10.617, "positions_angstrom": {"Al": [[10.578, 3.629, 7.021], [4.118, 6.899, 3.579], [2.524, 2.729, 6.526], [0.44, 8.796, 7.284], [6.265, 8.054, 10.327], [2.918, 7.829, 8.265], [7.281, 0.297, 3.244], [0.36, 7.342, 10.437], [4.849, 2.563, 8.166], [4.326, 5.297, 6.16], [6.564, 0.61, 10.499], [10.12, 9.915, 4.323], [10.034, 1.275, 2.079], [7.963, 9.366, 6.271], [5.523, 8.885, 7.335], [0.495, 5.581, 5.602], [7.288, 6.499, 5.798], [9.583, 7.041, 2.938], [6.164, 2.602, 2.445], [1.472, 7.396, 3.102], [1.958, 1.745, 0.592], [1.924, 1.232, 3.875], [3.606, 0.258, 8.979], [10.422, 0.768, 7.048], [4.272, 3.67, 0.383], [7.065, 8.021, 3.341], [9.302, 6.958, 7.759], [8.671, 9.294, 0.998], [6.227, 5.722, 1.571], [0.575, 10.371, 10.052]], "Ca": [[2.576, 4.106, 3.154], [7.619, 3.332, 5.562], [6.382, 5.568, 8.676], [2.516, 4.872, 8.807]], "O": [[1.065, 5.911, 3.999], [0.067, 10.058, 5.96], [8.085, 5.907, 7.23], [0.228, 1.18, 0.506], [8.982, 4.305, 0.251], [2.16, 8.656, 6.698], [10.179, 9.089, 0.107], [5.089, 1.029, 9.576], [0.117, 6.909, 6.716], [1.515, 4.499, 6.725], [7.173, 9.526, 0.069], [3.807, 5.481, 4.501], [5.048, 3.797, 9.44], [7.793, 1.206, 9.402], [3.068, 6.836, 9.884], [6.847, 1.933, 3.922], [9.773, 4.33, 5.66], [9.478, 6.575, 9.49], [2.126, 1.91, 2.286], [2.545, 10.523, 4.738], [4.595, 3.155, 2.01], [0.224, 0.725, 3.565], [3.757, 6.445, 7.403], [0.022, 8.345, 3.756], [9.994, 4.031, 8.568], [8.792, 0.017, 2.145], [6.276, 9.516, 3.227], [2.998, 6.824, 2.114], [6.437, 2.378, 7.381], [2.659, 3.188, 10.527], [6.567, 1.204, 1.508], [2.333, 0.264, 10.224], [0.305, 10.424, 8.37], [6.081, 5.234, 5.902], [4.814, 8.124, 0.703], [9.277, 2.769, 2.389], [4.015, 9.258, 8.476], [8.815, 1.501, 6.953], [7.056, 4.174, 2.01], [8.32, 7.951, 2.051], [6.728, 8.124, 6.112], [5.8, 6.76, 2.982], [3.99, 3.737, 6.972], [0.831, 5.475, 10.289], [1.17, 8.069, 8.927], [9.279, 5.365, 2.667], [2.911, 8.081, 4.155], [6.132, 7.816, 8.625], [9.131, 8.674, 7.429], [6.85, 10.359, 7.307], [8.384, 10.113, 4.703], [4.577, 5.423, 0.868], [3.381, 1.544, 7.751], [6.898, 6.462, 0.174], [4.547, 9.2, 5.902], [0.838, 2.124, 6.947], [2.422, 2.622, 4.798], [8.194, 7.036, 4.362], [0.423, 7.213, 1.633]], "Si": [[9.986, 4.997, 9.825], [8.755, 4.156, 1.842], [3.801, 6.902, 0.666], [7.464, 1.197, 7.845], [3.05, 9.188, 5.416]]}}, "structure_relaxed_by_dft": {"cubic_cell_side_angstrom": 10.615, "positions_angstrom": {"Al": [[10.577, 3.617, 7.006], [4.113, 6.896, 3.59], [2.535, 2.723, 6.534], [0.44, 8.794, 7.28], [6.269, 8.051, 10.322], [2.909, 7.832, 8.263], [7.278, 0.297, 3.25], [0.363, 7.334, 10.433], [4.852, 2.557, 8.176], [4.319, 5.296, 6.176], [6.564, 0.616, 10.496], [10.119, 9.914, 4.325], [10.037, 1.279, 2.085], [7.963, 9.363, 6.272], [5.526, 8.877, 7.336], [0.493, 5.579, 5.594], [7.289, 6.494, 5.793], [9.582, 7.052, 2.93], [6.157, 2.598, 2.453], [1.472, 7.397, 3.102], [1.96, 1.744, 0.592], [1.923, 1.239, 3.879], [3.607, 0.254, 8.982], [10.432, 0.765, 7.049], [4.274, 3.673, 0.387], [7.058, 8.018, 3.336], [9.302, 6.957, 7.758], [8.668, 9.303, 0.994], [6.223, 5.718, 1.576], [0.574, 10.372, 10.053]], "Ca": [[2.581, 4.111, 3.168], [7.62, 3.343, 5.559], [6.411, 5.551, 8.691], [2.507, 4.884, 8.809]], "O": [[1.057, 5.912, 3.992], [0.067, 10.052, 5.959], [8.09, 5.898, 7.225], [0.228, 1.181, 0.508], [8.954, 4.277, 0.229], [2.157, 8.662, 6.699], [10.169, 9.091, 0.094], [5.096, 1.027, 9.561], [0.108, 6.911, 6.7], [1.512, 4.501, 6.717], [7.172, 9.529, 0.061], [3.802, 5.481, 4.518], [5.067, 3.79, 9.45], [7.793, 1.216, 9.403], [3.042, 6.849, 9.893], [6.852, 1.931, 3.925], [9.774, 4.321, 5.643], [9.475, 6.564, 9.486], [2.112, 1.917, 2.287], [2.56, 10.526, 4.727], [4.59, 3.165, 2.02], [0.223, 0.728, 3.573], [3.733, 6.445, 7.407], [0.019, 8.35, 3.748], [9.991, 4.02, 8.553], [8.794, 0.024, 2.146], [6.273, 9.516, 3.227], [3.002, 6.826, 2.121], [6.436, 2.379, 7.375], [2.666, 3.181, 10.513], [6.566, 1.21, 1.505], [2.335, 0.255, 10.233], [0.323, 10.421, 8.368], [6.073, 5.237, 5.906], [4.815, 8.129, 0.694], [9.294, 2.781, 2.388], [4.015, 9.255, 8.473], [8.823, 1.498, 6.954], [7.049, 4.17, 2.016], [8.316, 7.966, 2.05], [6.737, 8.118, 6.114], [5.792, 6.755, 2.986], [3.988, 3.739, 6.992], [0.817, 5.457, 10.303], [1.157, 8.046, 8.91], [9.276, 5.389, 2.614], [2.902, 8.077, 4.16], [6.124, 7.8, 8.623], [9.129, 8.674, 7.433], [6.851, 10.355, 7.308], [8.383, 10.109, 4.705], [4.573, 5.427, 0.861], [3.38, 1.538, 7.753], [6.901, 6.464, 0.185], [4.548, 9.174, 5.903], [0.852, 2.12, 6.942], [2.435, 2.623, 4.803], [8.19, 7.02, 4.351], [0.436, 7.236, 1.625]], "Si": [[9.973, 4.98, 9.818], [8.743, 4.156, 1.829], [3.796, 6.908, 0.669], [7.465, 1.198, 7.842], [3.049, 9.185, 5.412]]}}, "run_times": ["melt and quench on the learned potential PET-MAD-S 1.6 (with VASP's single points, to correct its pressure), 6 runs (98 atoms): 3,658 to 6,635 s each on 4 vCPUs (AMD EPYC, Intel Xeon).", "r²SCAN+rVV10 relaxation in VASP, 6 runs (98 atoms): 206 to 706 s each on 16 vCPUs (AMD EPYC, Intel Xeon).", "r²SCAN response to a field in VASP, 4 runs (98 atoms): 479 to 1,136 s each on 16 vCPUs (AMD EPYC, Intel Xeon).", "r²SCAN+rVV10 force constants in VASP, 4 runs (98 atoms): 457 to 697 s each on 16 vCPUs (AMD EPYC, Intel Xeon).", "r²SCAN+rVV10 elastic constants in VASP, 6 runs (98 atoms): 674 to 1,186 s each on 16 vCPUs (AMD EPYC, Intel Xeon).", "HSE06 levels in VASP, 4 runs (98 atoms): 121 to 201 s each on 16 vCPUs (AMD EPYC, Intel Xeon).", "r²SCAN optical spectrum in VASP, 4 runs (98 atoms): 342 to 525 s each on 16 vCPUs (AMD EPYC, Intel Xeon)."]}